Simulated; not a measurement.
{"formula": "Cs2SbF5", "space_group": "Cmcm", "property": "Mössbauer parameters", "of": {"nucleus": "121Sb"}, "method": {"name": "r²SCAN", "program": "dft", "known_error": "In our tests its isomer shifts missed 16 measured ones by 0.5 mm/s on average, and its quadrupole couplings missed 83 measured ones of various elements, three of them Sb's, by 10% in the median."}, "notes": ["The parameters are for atoms at rest. Velocities are for the γ ray of 37.13 keV. The coupling is eQVzz, for the ground level's tabulated quadrupole moment Q of −543 mb (Stone, IAEA, INDC(NDS)-0833, 2021).", "The isomer shift is against InSb, from the density at the nucleus by a straight line that is fitted to the measured shifts of 16 sites. In our tests that line put InSb itself at +0.47 mm/s, and not at zero. How well it ranks similar crystals hasn't been tested.", "Spin–orbit coupling is left out, which can move the gradients at and beside Sb. In our tests it moved some heavy elements' by next to nothing, and Bi's in Bi₂Se₃ by over half.", "The remaining notes are on the crystal's structure and ground state.", "The gap of a halide in r²SCAN is typically 25 to 35% too narrow, by our tests."], "structure": {"cell": {"a": 6.643, "b": 14.334, "c": 7.165}, "sites": [["Cs", "4c", 0, 0.0587, 0.25], ["Cs", "4c", 0, 0.7402, 0.25], ["Sb", "4c", 0, 0.411, 0.25], ["F", "4c", 0, 0.2737, 0.25], ["F", "16h", 0.223, 0.3847, 0.0509]], "relaxed_in": "r²SCAN", "starting_structure": "a calculated one from the Materials Project"}, "values": {"sites": {"Sb": {"isomer_shift_mm_per_s": -4.56, "quadrupole_coupling_mm_per_s": 13.18, "Vzz_1e21_V_per_m2": -30.1, "asymmetry": 0.08, "Vzz_axis": "along b (towards a neighbouring F)"}}}, "ground_state": {"method": "r²SCAN", "program": "dft", "energy_above_hull_meV_per_atom": 0, "magnetic_order": "none"}, "notes_on_the_results": {"notes": ["By Löwdin's projections, Sb's valence shell holds 1.64 s and 1.61 p electrons, of which the p orbital along the axis of Vzz holds 0.71 electrons, and the two across it 0.45 each on average. These counts move charge from anions to cations, so they compare only between sites with like neighbours, and to about 0.03 electron. In our tests such counts followed large changes of a gradient, but not always those of about 10%. In a few test crystals an s electron was worth about −19 mm/s of shift, and a p electron +1."]}, "run_times": {"this_property": ["r²SCAN single point with electric field gradients (16 atoms, 144 k-points): 39 s on 4 vCPUs (Intel Xeon).", "r²SCAN single point (16 atoms, 144 k-points): 43 s on 4 vCPUs (Intel Xeon).", "Together these used 5.5 vCPU-minutes."]}}